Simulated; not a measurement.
{"formula": "HfNbRu2", "space_group": "Pmma", "property": "orbital make-up of the electronic states", "method": {"name": "r²SCAN, with Löwdin's projections of the states", "program": "our DFT code", "known_error": "In our tests on 61 crystals, our DFT code and VASP agreed within 0.05 eV on a centre and 1 point on a share nine times in ten, but another choice of orbitals often changes a share by 10 to 60% of itself, and typically moves a centre by 0.1 eV, or by 0.3 for an early metal's d and 0.7 for a metal's p."}, "notes": ["Our DFT code projects the states on free atoms' orbitals, made orthogonal by Löwdin's method, and our own script averages over energy, so counts and shares are approximate.", "A shell's centre is the mean energy of the middle 80% of its filled states, over all its element's atoms, and its marks are the means around their 10% and 90% points. Its count includes its share of the bonds, so a formally empty shell has one too.", "Energies are from the Fermi level, and states are counted down to −12 eV, or −17 for Hf 5d and Nb 4d. A shell may have gaps between its marks, so its centre is a mean and needn't be a level. Weight in a distant band can pull a mark far out, and the centre too.", "Densities of states are of both spins, and are converged to about 5%, except beside narrow peaks and in dips. Those at the Fermi level are averaged over about 0.1 eV, so beside a steep edge they take in its tail.", "The rest of the states lies in shells that aren't named, such as most elements' outer s, or in no orbital, as between the atoms. Most metals' empty p shells aren't projected on, so their neighbours' counts and shares take in part of that weight.", "These states are calculated without spin–orbit coupling, which would split Hf 5d."], "caution": "The crystal's structure or ground state is in some doubt; see the notes after the results.", "values": {"filled_shells": {"Hf 5d": {"electrons_per_atom": 2.9, "centre_eV": -3.44, "lower_mark_eV": -5.2, "upper_mark_eV": -1.5}, "Nb 4d": {"electrons_per_atom": 4.0, "centre_eV": -3.39, "lower_mark_eV": -5.2, "upper_mark_eV": -0.8}, "Ru 4d": {"electrons_per_atom": 7.3, "centre_eV": -3.34, "lower_mark_eV": -5.0, "upper_mark_eV": -1.7}}, "states_at_the_fermi_level_per_eV_per_atom": 0.71, "mean_states_per_eV_per_atom_in_ranges_from_the_fermi_level": {"−1.5 to 0 eV": 0.34, "−0.3 to 0 eV": 0.5, "0 to 0.3 eV": 1.09, "0 to 1.5 eV": 1.29}, "shares_at_the_fermi_level_percent": {"Ru 4d": 45, "Nb 4d": 42, "Hf 5d": 7, "the rest": 6}, "states_at_the_fermi_level_per_eV_per_atom_of_its_element": {"Hf 5d": 0.2, "Nb 4d": 1.2, "Ru 4d": 0.64}}, "structure": {"cell": {"a": 4.513, "b": 3.196, "c": 9.038}, "sites": [["Hf", "2e", 0.25, 0, 0.1277], ["Nb", "2e", 0.25, 0, 0.6187], ["Ru", "2f", 0.25, 0.5, 0.3745], ["Ru", "2f", 0.25, 0.5, 0.8714]], "relaxed_in": "r²SCAN", "starting_structure": "a calculated one from the Alexandria database"}, "ground_state": {"method": "r²SCAN", "program": "our DFT code", "energy_above_hull_meV_per_atom": 52, "magnetic_order": "ferromagnetic", "kind_of_order_is_decided_in_this_method": false}, "notes_on_the_results": {"notes": ["Within 1.5 eV of the Fermi level the density of states, per eV and atom and averaged over about 0.1 eV, is highest (1.43) at +0.95 eV. Within 1.5 eV of the Fermi level it is lowest (0.27) at −0.50 eV.", "The remaining notes are on the crystal's structure and ground state.", "The magnetic order is undecided, since the lowest states are too close to rank with confidence. DFT often gives a metal weak moments that the real one lacks, so this one's may not be real."]}, "run_times": {"this_property": ["Our DFT code, r²SCAN single point with density of states, 2 runs (8 atoms, 2,520-point k-mesh for the density of states, spin-polarised): 61 s (1,224 k-points) and 69 s (352 k-points) on 16 vCPUs."]}}